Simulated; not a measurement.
{"formula": "Sr3ScP3", "space_group": "Pnma", "property": "large polarons", "method": {"name": "r²SCAN+rVV10, by Fröhlich's model and Feynman's solution of it, from the band masses, the Born charges and the vibrations at Γ, with the response to a field in r²SCAN", "program": "dft", "known_error": "In our tests on six simple semiconductors and halides, the electrons' coupling lay within 20% of the value that follows from measurements in five (listed by Devreese, arXiv:cond-mat/0004497) and was half of it in CuCl (whose measured phonon we took from memory), and holes, edges of d or f bands and compounds of Pb, Bi or Po weren't tested."}, "notes": ["Masses are in electron masses, at the polar phonons' energy from each band edge, and α is the Fröhlich coupling. The model leaves out short-range forces, which can trap a carrier whatever its α.", "Here k is in the reciprocal vectors of the cell that is given.", "The remaining notes are on the crystal's structure and ground state.", "The gap in r²SCAN+rVV10 is typically 20 to 30% too narrow, by our tests."], "values": {"electron_frohlich_coupling": 1.65, "electron_polaron_binding_meV": 55, "electron_polaron_mass_m_e": 1.6, "hole_frohlich_coupling": null, "hole_polaron_binding_meV": null, "hole_polaron_mass_m_e": null, "mean_longitudinal_polar_phonon_meV": 32}, "structure": {"cell": {"a": 12.593, "b": 4.377, "c": 14.047}, "sites": [["Sr", "4c", 0.0743, 0.25, 0.0989], ["Sr", "4c", 0.2697, 0.25, 0.2921], ["Sr", "4c", 0.351, 0.25, 0], ["Sc", "4c", 0.049, 0.25, 0.7036], ["P", "4c", 0.0408, 0.25, 0.3552], ["P", "4c", 0.0969, 0.25, 0.8814], ["P", "4c", 0.2368, 0.25, 0.6314]], "relaxed_in": "r²SCAN+rVV10", "starting_structure": "a guess, made by putting other elements into another crystal's structure, and relaxing or resizing it with learned potentials"}, "ground_state": {"method": "r²SCAN+rVV10", "program": "dft", "energy_above_hull_meV_per_atom": 0, "magnetic_order": "none"}, "notes_on_the_results": {"notes": ["ε∞ is 7.08 and ε₀ is 14.8, and 1/ε∞ − 1/ε₀, as a mean over directions, is 0.0738. The longitudinal polar modes that screen most lie between 19 and 45 meV.", "Electrons, at the zone-boundary point k = (0, 0.5, 0.5): the conductivity mass is 1.2, and α uses ⟨√m⟩² = 1.1, over 2 bands. Summed over the polar modes, α is 1.65, and with a mean phonon of 32 meV the length √(ħ/2mω) is 10.1 Å. The polaron is bound by 54.7 meV, and its mass is 1.6. The bands' mixing, which is left out, would make the polaron heavier. By direction and band, the masses run from about 0.57 to 2.4 or more, so one mass stands for them only roughly. The band is no ellipsoid, and by a rough estimate its warping could change the polaron's mass by a tenth to a fifth.", "Holes, at a point near k = (0.06, 0.02, 0.25): the conductivity mass is 2.7, and α uses ⟨√m⟩² = 3.4. Summed over the polar modes, α is 2.87, and with a mean phonon of 32 meV the length √(ħ/2mω) is 5.9 Å. The polaron is bound by 96.3 meV, and its mass is 6.3. With the band's anisotropy, the coupling adds to the polaron's mass, to first order, as α = 4.16 would in a round band. By direction and band, the masses run from about 0.98 to 14 or more, so one mass stands for them only roughly. So heavy a carrier, with so short a length, may really be a small polaron, which this model doesn't describe. The band is no ellipsoid, and by a rough estimate its warping could change the polaron's mass by over a fifth. None of these numbers for the holes counts as a value, since in some directions their band turns back short of the energy at which its mass is fitted, so that the fitted masses jump from one direction to the next.", "Each band within 0.12 eV of an edge is calculated out to 0.4 Å⁻¹ from it, and interpolated smoothly between the calculated directions. The conductivity mass is from the carriers' mean squared speed in those bands, by Boltzmann's weights. Their kT is set to two fifths of the phonons' energy, so that a parabolic band's current would be carried at that energy.", "For the coupling and the range of masses, a band is taken as a parabola in each direction, which understates α and the polaron's mass where it flattens further out. Where it doesn't reach the phonons' energy, the parabola is fitted where it comes nearest to that, and is rough. In the coupling, a split-off band counts by its Boltzmann factor at 300 K, or is left out if it's over 0.04 eV away and flat in some direction. A polaron's mass is the conductivity mass times the factor that Feynman's whole solution gives for the ellipsoid that best fits its band."]}, "run_times": {"this_property": ["r²SCAN+rVV10 finite-difference Γ-point phonons with their ground state (28 atoms, 20 k-points): 5.3 min on 16 vCPUs (Intel Xeon).", "r²SCAN DFPT permittivity and Born charges with their ground state (28 atoms, 20 k-points, further k-points of its own for the field's response): 2.5 min on 16 vCPUs (Intel Xeon).", "r²SCAN+rVV10 single point with band energies, 2 runs (28 atoms, 12 k-points): 36 s (bands at 56 k-points) and 3.0 min (bands at 393 k-points) on 16 vCPUs (Intel Xeon).", "r²SCAN+rVV10 single point with band energies (28 atoms, 12 k-points, bands at 1 k-point): 27 s on 4 vCPUs (Intel Xeon).", "Together these used 3.0 vCPU-hours."]}}